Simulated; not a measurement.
{"formula": "Ba7Sr2", "space_group": "P-31m", "property": "electric field gradients and quadrupole couplings", "method": {"name": "r²SCAN", "program": "dft", "known_error": "In our tests on 74 crystals, none a known magnet or with a U, 83 quadrupole couplings lay typically 10% from the measured ones, but small ones can be far off, and in four salts with nearly degenerate d orbitals Fe's Mössbauer splittings were mostly 1.6 to 3 times too large."}, "caution": "Some of these results are doubtful; see the notes after them.", "structure": {"cell": {"a": 7.909, "c": 10.976}, "sites": [["Ba", "1a", 0, 0, 0], ["Ba", "6k", 0.3373, 0, 0.3287], ["Sr", "2c", "1/3", "2/3", 0]], "relaxed_in": "r²SCAN", "starting_structure": "a calculated one from the Alexandria database"}, "values": {"sites": null}, "ground_state": {"method": "r²SCAN", "program": "dft", "energy_above_hull_meV_per_atom": 13, "magnetic_order": "antiferromagnetic", "kind_of_order_is_decided_in_this_method": false}, "notes_on_the_results": {"notes": ["The run for the nuclei lost most of the crystal's weak moments, so its values aren't those of the magnetic state.", "The gradients are for atoms at rest. Vzz is the tensor's principal value of largest size, in 10²¹ V/m², and η its asymmetry. C_Q is the size of eQVzz/h, for ¹³⁷Ba, which has spin 3/2 and Q = +236 mb (Stone, IAEA, INDC(NDS)-0833, 2021). A site's number counts its element's sites in the structure's order. None is given as a value, since a gradient at Ba didn't settle.", "At Ba1, Vzz = +2.34 along c and η = 0, so ¹³⁷Ba has C_Q = 13.4 MHz and its NQR line at 6.69 MHz.", "The gradient at Ba2 didn't settle, since its Vzz of about −0.86 changes by 2.51 on a coarser mesh of k-points.", "Vzz at other sites: Sr +0.58. Vzz at Sr is unsure, since it changes much with the k-points.", "At another element's site that isn't called unsure, a coarser mesh of k-points may change the gradient by up to a quarter, or by 0.04 × 10²¹ V/m² where it is small.", "The remaining notes are on the crystal's structure and ground state.", "The magnetic order is undecided, since the lowest states are too close to rank with confidence. Only some starts reach its moments, and DFT often gives such a metal moments that the real one lacks, so this one's may not be real."]}, "run_times": {"this_property": ["r²SCAN single point with electric field gradients, 2 runs (18 atoms, spin-polarised): 3.7 min (192 k-points) and 9.3 min (96 k-points) on 16 vCPUs (AMD EPYC)."]}}